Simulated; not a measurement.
{"formula": "Co2ScSbO6", "space_group": "R3", "property": "band gap", "method": {"name": "HSE06, without phonons or spin–orbit coupling, but for the values that name the coupling", "program": "dft", "known_error": "In our tests on 44 magnetic insulators of 3d metals, HSE06 missed the measured gap, mostly an edge of absorption, by 0.7 eV on average, and was usually too wide."}, "notes": ["The least direct gap is taken within one spin.", "HSE06's band edges were sought on its k-mesh, at points where the ground state's bands lie at or near their edges, and where its own levels pointed to a narrower gap. So a place that symmetry doesn't fix is usually taken from those bands, and is only rough.", "Excitations within a partly filled d shell can absorb light far below this gap.", "That is with the moments along c, and is only an estimate, since a magnet's band edges may be other states in the two methods.", "Coordinates of k are in the reciprocal axes of the conventional cell.", "The remaining notes are on the crystal's structure and ground state.", "r²SCAN+U can choose the wrong magnetic order, or give one to a crystal that really has none."], "values": {"band_gap_eV": 3.67, "gap_type": "indirect, but nearly direct", "valence_top_at": "near k = (0.3, −0.21, 0.53)", "conduction_bottom_at": "Γ", "least_direct_gap_eV": 3.7, "least_direct_gap_at": "Γ", "band_gap_with_spin_orbit_eV": 3.65, "sizes_of_the_largest_moments_within_atomic_spheres_μB": {"Co": 2.59}}, "structure": {"cell": {"a": 5.24, "c": 14.03}, "sites": [["Co", "3a", 0, 0, 0], ["Co", "3a", 0, 0, 0.4958], ["Sc", "3a", 0, 0, 0.2126], ["Sb", "3a", 0, 0, 0.7067], ["O", "9b", 0.0349, 0.3436, 0.776], ["O", "9b", 0.0439, 0.6777, 0.281]], "relaxed_in": "r²SCAN+U (U = 2.3 eV on Co)", "starting_structure": "a calculated one from the Alexandria database"}, "ground_state": {"method": "r²SCAN+U", "program": "dft", "energy_above_hull_meV_per_atom": 6, "band_gap_eV": 2.8, "band_gap_with_spin_orbit_eV": 2.79, "magnetic_order": "ferrimagnetic"}, "notes_on_the_results": {"notes": ["Both edges belong to the spin of the negative moments.", "The gap with spin–orbit coupling is HSE06's, less the 0.02 eV that the coupling takes from the gap in r²SCAN+U on this structure.", "The remaining notes are on the crystal's structure and ground state.", "Its opposed Co moments are equal, as in an antiferromagnet, and it counts as ferrimagnetic only because no symmetry relates their sites."]}, "run_times": {"this_property": ["HSE06 single point with band energies (10 atoms, 4×4×4 k-mesh, bands at 2 k-points, spin-polarised): 26 s on 16 vCPUs (AMD EPYC)."]}}